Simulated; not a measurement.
{"formula": "C24H10Br2F8N4", "space_group": "P-1", "property": "band gap", "method": {"name": "HSE06, without phonons or spin–orbit coupling, but for the values that name the coupling", "program": "dft", "known_error": ""}, "notes": ["Coordinates of k are in the reciprocal axes of the conventional cell."], "structure": {"cell": {"a": 5.991, "b": 8.033, "c": 11.905, "alpha": 71.67, "beta": 84.94, "gamma": 80.83}, "sites": [["C", "2i", 0.0146, 0.0764, 0.4577], ["C", "2i", 0.0112, 0.9974, 0.8278], ["C", "2i", 0.0381, 0.1402, 0.0725], ["C", "2i", 0.1126, 0.6266, 0.6782], ["C", "2i", 0.1212, 0.7139, 0.9736], ["C", "2i", 0.1612, 0.7742, 0.5839], ["C", "2i", 0.2277, 0.9854, 0.7761], ["C", "2i", 0.2835, 0.4868, 0.7191], ["C", "2i", 0.3416, 0.7002, 0.9221], ["C", "2i", 0.3825, 0.7692, 0.5346], ["C", "2i", 0.3881, 0.8411, 0.8219], ["C", "2i", 0.4599, 0.3775, 0.4194], ["H", "2i", 0.0554, 0.378, 0.2798], ["H", "2i", 0.1803, 0.0939, 0.4145], ["H", "2i", 0.2508, 0.3724, 0.7931], ["H", "2i", 0.2885, 0.3852, 0.4578], ["H", "2i", 0.4313, 0.8765, 0.4602], ["N", "2i", 0.4781, 0.4341, 0.0432], ["N", "2i", 0.4939, 0.4835, 0.672], ["Br", "2i", 0.2052, 0.8039, 0.2363], ["F", "2i", 0.0587, 0.5892, 0.0689], ["F", "2i", 0.2422, 0.1324, 0.0178], ["F", "2i", 0.2829, 0.1132, 0.6798], ["F", "2i", 0.4085, 0.1652, 0.2328]], "relaxed_in": "r²SCAN+rVV10", "starting_structure": "a measured one from the Crystallography Open Database"}, "values": {"band_gap_eV": 2.81, "gap_type": "indirect, but nearly direct", "valence_top_at": "Γ", "conduction_bottom_at": "zone-boundary point k = (0.5, 0, 0.5)", "least_direct_gap_eV": 2.84, "least_direct_gap_at": "zone-boundary point k = (0.5, 0, 0.5)", "band_gap_with_spin_orbit_eV": 2.81}, "ground_state": {"method": "r²SCAN+rVV10", "program": "dft", "energy_above_hull_meV_per_atom": 380, "band_gap_eV": 2.07, "magnetic_order": "none"}, "notes_on_the_results": {"notes": ["Spin–orbit coupling doesn't change the gap in r²SCAN on this structure, and so is taken not to change HSE06's.", "The remaining notes are on the crystal's structure and ground state.", "Its volume ends 6% smaller than in the measured structure from which it began. The calculation leaves out thermal and zero-point expansion."]}, "run_times": {"this_property": ["HSE06 single point with band energies (48 atoms, 24 k-points, bands at 4 k-points): 25 s on 32 vCPUs (AMD EPYC).", "r²SCAN single point, 2 runs (48 atoms): 6 s (24 k-points) and 15 s (84 k-points) on 16 vCPUs (AMD EPYC).", "r²SCAN single point with band energies, 3 runs (48 atoms, 24 k-points): from 13 s (bands at 45 k-points) to 24 s (bands at 111 k-points) on 16 vCPUs (AMD EPYC), summing to 51 s.", "r²SCAN+SOC single point with band energies (48 atoms, 24 k-points, with a search for the band edges over many further k-points): 37 s on 16 vCPUs (AMD EPYC).", "Together these used 42 vCPU-minutes.", "Of these, the runs added for a study of the band edges with spin–orbit coupling (methods run: r²SCAN, r²SCAN+SOC) used 29 vCPU-minutes.", "A calculation may also rest on runs that weren't added for it."]}}